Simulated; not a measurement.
{"formula": "CrW3S8", "space_group": "P-6m2", "property": "core-level shift in X-ray photoemission", "of": {"line": "Cr 2p", "reference": "chromium, in space group 229"}, "method": {"name": "r²SCAN without spin–orbit coupling, with a core electron lifted to the Fermi level on one atom in a supercell of 96 atoms, and the valence electrons relaxed (ΔSCF). Our own script subtracts the reference crystal's result", "program": "VASP 6.6.1", "known_error": "Our only tests on magnets were ten lines of Fe, Co, Ni, NiO, Co₃Sn₂S₂, CuBi₂O₄ and VN (to which r²SCAN gives moments), of which divalent Cu's lay 1.5 eV below the measured one, and the others from 0.7 below to 0.4 above, while in ionic oxides without moments most lines were about 1 eV too high."}, "notes": ["A positive shift is a higher binding energy than the reference's. The initial-state part is from the level's depth in the ground state, and the screening part is positive where the hole is screened less well than in the reference. Satellites, vibrations and surfaces are left out.", "The level's depth is from the crystal's own cell, and the screening part from two runs of the supercell with the same settings, with the hole and without. There the hole's atom is a species of its own, and the others may have softer PAW files.", "The reference was calculated at its measured structure.", "The remaining notes are on the crystal's structure and ground state.", "r²SCAN+rVV10 can give a metal moments that are too large, or that the real one lacks, and can choose the wrong order."], "caution": "The crystal's structure or ground state is in some doubt; see the notes after the results.", "values": {"binding_energy_from_the_fermi_level_eV": 574.11, "binding_energy_shift_eV": -0.15, "initial_state_part_eV": 0.01, "screening_part_eV": -0.15, "counted_from": "the Fermi level", "reference_counted_from": "the Fermi level"}, "structure": {"cell": {"a": 3.165, "c": 24.793}, "sites": [["Cr", "1a", 0, 0, 0], ["W", "1d", "1/3", "2/3", 0.5], ["W", "2g", 0, 0, 0.2488], ["S", "2g", 0, 0, 0.437], ["S", "2h", "1/3", "2/3", 0.0582], ["S", "2i", "2/3", "1/3", 0.1857], ["S", "2i", "2/3", "1/3", 0.3118]], "relaxed_in": "r²SCAN+rVV10", "starting_structure": "a calculated one, made by putting other elements into a structure from the Materials Project or the Crystallography Open Database and relaxing it with the learned potential PET-OMat"}, "ground_state": {"method": "r²SCAN+rVV10", "program": "our DFT code", "energy_above_hull_meV_per_atom": 48, "magnetic_order": "antiferromagnetic"}, "notes_on_the_results": {"notes": ["The spins were started in the crystal's antiferromagnetic order. The reference, chromium, is calculated with no moments allowed, so any shift includes what the moments themselves do. The calculated moment on Cr, if it is real, would split the line into a multiplet. That is left out, since the level is averaged over both spins, so a spectrum's tallest peak may lie elsewhere. The hole changes its atom's valence moment from 1.7 to 2.7 μB. A real line then has satellites, and this is the energy of its best screened part.", "The remaining notes are on the crystal's structure and ground state.", "A non-collinear magnetic order, of which none was calculated, is likely to be lower.", "In its magnetic order, a distortion shifts atoms by up to 0.01 Å, which is averaged out in the structure that is given.", "The ground state's bands, in r²SCAN+rVV10, touch or overlap only slightly, and that functional can close a real gap."]}, "run_times": {"this_property": ["VASP, r²SCAN ground state with its core levels, 2 runs: 15 s (1 atom, 26×26×26 k-mesh) and 80 min (48 atoms, 96 k-points, spin-polarised) on 16 vCPUs (Intel Xeon).", "VASP, r²SCAN ΔSCF core-level binding energy from a ground state and a core-hole run, 2 runs: 8.5 min (32 atoms, 4×4×4 k-mesh) and 9.4 h (96 atoms, 16 k-points, spin-polarised) on 16 vCPUs (AMD EPYC).", "Together these used 174 vCPU-hours.", "Its runs, timed or not, include those on its reference."]}}